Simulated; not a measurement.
{"step": "H in the O vacancy → the vacancy + H on a nearby anion, in a cell of charge +1", "site": "a vacancy of O", "place": "0.8 Å into the amorphous SiO₂ from interface 1, amorphous Hf₀.₅Zr₀.₅O₂ under amorphous SiO₂", "stack": "amorphous Hf₀.₅Zr₀.₅O₂ on amorphous SiO₂", "series": ["the step H in the O vacancy → the vacancy + H on a nearby anion, in a cell of charge +1, at the O vacancy of amorphous SiO₂ in a stack of amorphous Hf₀.₅Zr₀.₅O₂ on amorphous SiO₂, by its depth at interface 1, amorphous Hf₀.₅Zr₀.₅O₂ under amorphous SiO₂", "H in the O vacancy → the vacancy + H on a nearby anion, in a cell of charge +1, at the vacancy that O83 leaves in a stack of amorphous HfO₂ on amorphous SiO₂, and in stacks of the same bonding, by the share of Zr among Hf and Zr"], "model": "The clean cell has 225 atoms and is 11.0 × 11.0 Å in the plane. It repeats 12 Å of amorphous Hf₀.₅Zr₀.₅O₂ and 12 Å of amorphous SiO₂, with no vacuum. The periodic stack has 12 Å of amorphous Hf₀.₅Zr₀.₅O₂ and 12 Å of amorphous SiO₂, with two abrupt interfaces and no hydrogen. Both glasses were melted and quenched together, with walls to keep their cations from mixing, on the learned potential NEP89, and then annealed on the learned potential PET-MAD, while a restraint kept the layers from polarising along the normal. This one was chosen from 12 that r²SCAN relaxed, by their energies, gaps, built-in fields and odd coordinations. It was made with Hf, of which Zr then replaced half. r²SCAN aged it by keeping whichever of 483 local disturbances lowered it, and relaxed its atoms and its period at a fixed area. It is one model of many possible local structures.", "method": "Plane-wave PAW DFT in our DFT code, with waves that fade out about a cutoff of 510 eV and end at 561, the one k-point (¼, ¼, ¼) and 0.01 eV of Gaussian smearing. A model of springs sketched routes for this step, with its possible partners and the sides from which they meet. A learned potential followed those, and proposed 4 routes. The meta-GGA r²SCAN took a single point at each one's top, and relaxed the ends of the lowest 3, with all atoms free in a fixed lattice. It ran a climbing-image nudged elastic band of five inner images on 1 of them. That path dipped under an end, so it was run again from the dip. The screened hybrid HSE06 then relaxed that route's ends and band again. The values in the double range-separated hybrid HISS are single points on HSE06's structures. A charge's periodic images are removed by this study's own solution of Komsa and Pasquarello's model for layered dielectrics. A band edge is the bulk's in the same functional, lined up by the potential in its layer. Every functional's start, top and end were solved with a search for lower electronic states. This is one step at one site of one model, and another mechanism can be lower. The energies have no vibrations, tunnelling or temperature.", "known_errors": "Against 10 measured activation energies of H₂'s reaction with dangling bonds and of the H's loss, with zero-point terms, HSE06 was 0.35 eV off on average (16% of their size). That missed our marks, but beat predicting no change between like cases. The others' mean misses were: HISS 0.36 eV (17%), r²SCAN 0.39 eV (18%). At the Si and Ge of a channel, its barriers counted from H₂ in the gas were on average 0.33 eV too low (21%), and its energies to free an H atom 0.48 eV too high (18%). Some of the measured barriers count from H₂ dissolved in the oxide, which could move that first error by 0.1 eV (6%) either way. Those are all in Si, SiGe, SiC or SiO₂, and no other material's, passivant's or step's energy was checked. In 162 cases drawn at random, a wider search from another seed found a top over 0.1 eV lower in r²SCAN for 11, by up to 1.05 eV (65% of its barrier). In 124 cases, VASP's r²SCAN barrier on the same structures differed by 0.01 eV on average (0.9%).", "conventions": "The reaction energy is the end's less the start's. Each is this route's own local minimum, with the reactants or the products side by side, and their lowest form can lie well under it. Atoms keep their numbers in the clean stack, but for added ones and the site's own H, which follow those, and z runs across the layers. Each near atom is given in one periodic image, so a bond may cross the cell's edge. An IAO charge is an atom's charge in our DFT code's intrinsic atomic orbitals. This thin cell's gap is wider than the bulk's, so it can hold a carrier on atoms that it would leave in a thick layer.", "bonds_in_HSE06": {"broken": ["Si131–H226", "Si134–H226"], "formed": ["Zr23–O58", "Si131–Si134", "O161–H226"]}, "barrier_eV": {"HSE06": 1.1, "HISS": 1.26, "r²SCAN": 1.13}, "reverse_barrier_eV": {"HSE06": 1.79, "HISS": 1.94, "r²SCAN": 1.73}, "reaction_energy_eV": {"HSE06": -0.69, "HISS": -0.69, "r²SCAN": -0.6}, "agreement_of_the_functionals": {"spread_of_the_barrier": "0.16 eV, or 15% of HSE06's barrier", "all_give_the_reaction_energy_one_sign": true}, "paths": {"HSE06": {"distance_along_it_angstrom": [0.0, 0.79, 1.51, 2.39, 3.25, 4.12, 4.97], "uncorrected_energy_eV": [0.0, 0.18, 1.13, 0.06, -0.29, -0.55, -0.66], "lengths_angstrom": {"Zr23–O58": [3.35, 3.39, 3.41, 3.26, 2.98, 2.69, 2.47], "O58–H226": [2.43, 2.38, 2.29, 2.37, 2.92, 3.38, 3.48], "Si131–Si134": [2.9, 2.79, 2.52, 2.32, 2.28, 2.27, 2.26], "Si131–H226": [1.55, 1.56, 1.87, 2.44, 2.84, 3.46, 3.94], "Si134–H226": [1.59, 1.59, 1.78, 2.29, 2.92, 3.62, 3.99], "O161–H226": [2.61, 2.19, 1.37, 0.97, 0.96, 0.96, 0.97]}}, "r²SCAN": {"distance_along_it_angstrom": [0.0, 0.75, 1.49, 2.31, 3.21, 4.08, 4.95], "uncorrected_energy_eV": [0.0, 0.18, 1.16, 0.23, -0.16, -0.44, -0.56], "lengths_angstrom": {"Zr23–O58": [3.33, 3.37, 3.39, 3.25, 2.92, 2.61, 2.47], "O58–H226": [2.43, 2.38, 2.29, 2.37, 2.89, 3.36, 3.5], "Si131–Si134": [2.91, 2.8, 2.52, 2.32, 2.28, 2.27, 2.26], "Si131–H226": [1.54, 1.56, 1.88, 2.43, 2.83, 3.44, 3.94], "Si134–H226": [1.59, 1.6, 1.79, 2.27, 2.89, 3.59, 4.0], "O161–H226": [2.62, 2.2, 1.37, 0.98, 0.97, 0.97, 0.97]}}}, "hydrogen's_vibrations_in_r²SCAN": {"moving_atoms_with_all_others_held": ["H226"], "harmonic_modes_per_cm": {"start": [838, 1198, 2280], "top": ["1159i", 1139, 1511], "end": [550, 1065, 3545]}, "zero_point_energy_to_add_eV": {"barrier": {"H": -0.103, "D": -0.073}, "reverse_barrier": {"H": -0.156, "D": -0.11}, "reaction_energy": {"H": 0.052, "D": 0.037}}}, "rates": {"about": "Estimates as (kT/h) exp(−barrier/kT), with any zero-point term above, and with no entropy or tunnelling. They are for atoms that already lie as at that end, so the supply of a reactant isn't in them. A barrier under 0.15 eV has none, nor has a path with no top between its ends, or an end that is held or that lies over a dip. The isotope ratio is from the harmonic partition functions of the modes above. An error of 0.1 eV is a factor of 18 at 125 °C, and of 6 at 400 °C.", "forward at 125 °C": {"log10_per_second": {"HSE06": 0.3, "HISS": -1.7, "r²SCAN": -0.1}, "spread_in_decades": 2.0, "rate_over_that_with_D_for_every_moving_H": 2.6}, "forward at 400 °C": {"log10_per_second": {"HSE06": 5.7, "HISS": 4.5, "r²SCAN": 5.5}, "spread_in_decades": 1.2, "rate_over_that_with_D_for_every_moving_H": 1.9}, "reverse at 125 °C": {"log10_per_second": {"HSE06": -7.8, "HISS": -9.7, "r²SCAN": -7.0}, "spread_in_decades": 2.7, "rate_over_that_with_D_for_every_moving_H": 4.3}, "reverse at 400 °C": {"log10_per_second": {"HSE06": 0.9, "HISS": -0.2, "r²SCAN": 1.4}, "spread_in_decades": 1.6, "rate_over_that_with_D_for_every_moving_H": 2.5}}, "electrons_in_HSE06": {"gap of amorphous Hf₀.₅Zr₀.₅O₂, eV": 5.31, "start": {"iao_charges": {"H226": -0.24, "Si131": 1.7, "Si134": 1.75, "Zr23": 1.65, "O58": -0.9}}, "top": {"iao_charges": {"H226": 0.14, "Si131": 1.47, "Si134": 1.53, "Zr23": 1.67, "O58": -0.91}, "localised orbitals over the valence edge of amorphous Hf₀.₅Zr₀.₅O₂": [{"eV": -0.38, "spin": "both", "filling": 1.0, "largest_shares": {"O161": 0.15, "H226": 0.14, "O196": 0.1, "Si131": 0.09}}]}, "end": {"iao_charges": {"H226": 0.41, "Si131": 1.34, "Si134": 1.38, "Zr23": 1.68, "O58": -0.89}, "localised orbitals over the valence edge of amorphous Hf₀.₅Zr₀.₅O₂": [{"eV": 0.07, "spin": "both", "filling": 1.0, "largest_shares": {"Si134": 0.21, "Si131": 0.21, "O196": 0.1, "O95": 0.1}}, {"eV": 5.24, "spin": "both", "filling": 0.0, "largest_shares": {"Zr23": 0.2, "Zr3": 0.06, "Zr1": 0.05, "Zr33": 0.04}}]}}, "ends_in_HSE06": {"start": [{"atom": "H226", "bonds_angstrom": {"Si131": 1.546, "Si134": 1.589}, "bond_angles_degrees": [134.9]}, {"atom": "Si131", "bonds_angstrom": {"H226": 1.546, "O71": 1.579, "O61": 1.594, "O76": 1.607}, "bond_angles_degrees": [93.0, 103.7, 108.3, 112.1, 117.0, 119.2]}, {"atom": "Si134", "bonds_angstrom": {"O95": 1.581, "O58": 1.586, "H226": 1.589, "O196": 1.597}, "bond_angles_degrees": [93.1, 95.6, 99.8, 113.2, 114.4, 129.1]}, {"atom": "Zr23", "bonds_angstrom": {"O161": 1.967, "O77": 1.968, "O47": 2.007, "O193": 2.084, "O180": 2.217, "O71": 2.781}}, {"atom": "O58", "bonds_angstrom": {"Si134": 1.586, "Si153": 1.664}, "bond_angles_degrees": [125.7]}], "end": [{"atom": "H226", "bonds_angstrom": {"O161": 0.968}}, {"atom": "Si131", "bonds_angstrom": {"O61": 1.623, "O76": 1.632, "O71": 1.636, "Si134": 2.257}, "bond_angles_degrees": [104.3, 107.2, 110.3, 110.8, 111.5, 112.4]}, {"atom": "Si134", "bonds_angstrom": {"O95": 1.616, "O196": 1.627, "O58": 1.678, "Si131": 2.257}, "bond_angles_degrees": [101.0, 102.9, 104.2, 107.0, 114.6, 127.5]}, {"atom": "Zr23", "bonds_angstrom": {"O77": 2.002, "O47": 2.028, "O193": 2.033, "O180": 2.225, "O161": 2.306, "O71": 2.381, "O58": 2.468}}, {"atom": "O58", "bonds_angstrom": {"Si134": 1.678, "Si153": 1.68, "Zr23": 2.468}, "bond_angles_degrees": [88.8, 109.5, 126.7]}]}, "near_atoms_in_HSE06_angstrom": {"start": {"H226": [-0.22, -0.88, 0.22], "O161": [-0.06, 1.43, -1.0], "Si134": [-1.44, -0.5, 1.17], "Si131": [0.91, -1.93, 0.26], "O58": [-2.21, 0.52, 0.22], "O71": [1.14, -1.88, -1.3], "O196": [-0.49, 0.2, 2.25], "Zr23": [-0.28, 0.19, -2.51], "O76": [2.03, -1.24, 1.19], "Si126": [-0.38, 2.82, -0.23], "O192": [-0.02, 2.64, 1.33], "O95": [-2.08, -1.94, 1.18], "O180": [-2.15, -0.86, -1.96], "Si155": [0.21, 1.69, 2.59], "O61": [0.33, -3.26, 0.92], "Si153": [-3.15, 0.1, -1.09], "O47": [1.7, 0.2, -2.83], "O72": [-1.91, 3.28, -0.43], "O179": [0.54, 4.0, -0.88], "O191": [-3.42, 1.39, -2.02], "O164": [-4.44, -0.5, -0.31], "Si125": [-3.16, -3.2, 1.13], "O51": [-3.96, 0.1, 2.27], "O215": [1.05, 2.94, -3.7], "Zr1": [2.82, 1.66, -3.7], "Si129": [-5.04, 0.15, 1.06], "O210": [3.57, 2.82, -2.35]}, "top, those over 0.1 Å from the start": {"H226": [0.0, 0.0, 0.0], "O161": [0.07, 1.14, -0.76], "Si134": [-1.31, -0.51, 1.1], "Si131": [0.78, -1.67, 0.3], "O71": [1.01, -1.61, -1.29], "O196": [-0.56, 0.23, 2.32], "Zr23": [-0.27, 0.06, -2.53], "O76": [2.02, -1.11, 1.19], "Si126": [-0.31, 2.67, -0.19], "O61": [0.36, -3.12, 0.87], "O47": [1.67, 0.22, -2.93], "O72": [-1.81, 3.12, -0.52], "O179": [0.65, 3.75, -0.92]}, "end, those over 0.1 Å from the start": {"H226": [1.31, 1.84, -1.09], "O161": [0.37, 1.66, -0.92], "Si134": [-1.08, -0.62, 0.96], "Si131": [0.79, -1.77, 0.39], "O58": [-1.72, 0.31, -0.28], "O71": [0.99, -1.6, -1.22], "O196": [-0.58, 0.4, 2.12], "Zr23": [-0.39, -0.01, -2.33], "Si126": [-0.35, 3.01, -0.16], "O192": [-0.01, 2.85, 1.39], "O95": [-2.15, -1.83, 1.09], "O180": [-2.33, -1.08, -2.12], "Si155": [0.16, 1.79, 2.58], "O61": [0.46, -3.3, 0.82], "Si153": [-3.11, -0.01, -1.17], "O47": [1.56, 0.23, -2.84], "O72": [-1.9, 3.09, -0.48], "O179": [0.43, 4.23, -0.85], "O164": [-4.3, -0.47, -0.21], "O51": [-3.93, 0.22, 2.29], "Zr1": [2.72, 1.67, -3.68], "O210": [3.27, 2.7, -2.12]}}, "run_times": ["r²SCAN relaxation in our DFT code (225 atoms): 88 s on 16 vCPUs (AMD EPYC).", "r²SCAN single point with a search for lower states in our DFT code, 4 runs (225 atoms): 170 to 488 s each on 16 vCPUs (AMD EPYC, Intel Xeon).", "sketches of the reaction's routes from a model of springs, 2 runs: 5 to 6 s each on 2 vCPUs (AMD EPYC).", "searches for saddles and their ends with a learned potential, and not DFT, 2 runs (225 atoms): 58 to 83 s each on one shared H100.", "r²SCAN single point in our DFT code, 13 runs (225 atoms): 50 to 171 s each on 16 vCPUs (AMD EPYC, AMD EPYC 9755, Intel Xeon, Intel Xeon 6975P-C).", "r²SCAN relaxation of a reaction's end in our DFT code, 28 runs (225 atoms): 54 to 697 s each on 16 vCPUs (AMD EPYC, AMD EPYC 9755, Intel Xeon, Intel Xeon 6975P-C, Intel Xeon Platinum 8488C).", "r²SCAN elastic band in our DFT code, 4 runs (225 atoms): 694 to 2,030 s each on 16 vCPUs (AMD EPYC, Intel Xeon).", "HSE06 relaxation in our DFT code (225 atoms): 561 s on 16 vCPUs (AMD EPYC).", "HSE06 single point with a search for lower states in our DFT code (225 atoms): 45 s on one H200.", "HSE06 relaxation of a reaction's end in our DFT code (225 atoms): 1,531 s on 16 vCPUs (Intel Xeon Platinum 8375C).", "HSE06 relaxation of a reaction's end in our DFT code (225 atoms): 19 s on one H100.", "HSE06 elastic band in our DFT code (225 atoms): 100 s on one H100.", "HSE06 single point with a search for lower states in our DFT code, 3 runs (225 atoms): 44 to 45 s each on one H100.", "HISS single point with a search for lower states in our DFT code, 3 runs (225 atoms): 61 to 62 s each on one H100.", "HISS single point with a search for lower states in our DFT code (225 atoms): 69 s on one H200.", "r²SCAN displacements of hydrogen in our DFT code, 3 runs (225 atoms): 165 to 316 s each on 16 vCPUs (AMD EPYC).", "search of the reaction's routes with the learned potential PET-MAD (225 atoms): 1,090 s on 16 vCPUs (AMD EPYC)."]}